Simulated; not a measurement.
{"formula": "SrLaPd4Sn2", "space_group": "P-6m2", "property": "optical response and colour of a metal", "method": {"name": "r²SCAN", "program": "dft", "known_error": "In our tests on 21 metals, its reflectance near 633 nm missed the measured one by 4 percentage points in the median, but by 19 to 28 in copper, TiN and AuAl₂, and in an earlier test by 38 in VN."}, "notes": ["The spectrum is that of independent particles, without local fields or spin–orbit coupling. The free electrons' damping isn't calculated, but taken as 0.1 eV. The transitions between bands are smeared by 0.1 eV, and their lifetimes, which would smooth peaks and dips, are left out.", "A reflectance is a flat surface's at normal incidence, and the colour is that of its mirror reflection in daylight. They and ε are means over polarisations. The film is free-standing and has that mean ε, and the sunlight is AM1.5G. The sphere is far smaller than the wavelength, and a value for a range is a mean over photon energy.", "r²SCAN misplaces the f levels of La, so the transitions from or to them are unreliable.", "The lowest plasmon is taken as the first energy at which ε₁ rises through zero with an ε₂ under 2, or under 5 if that zero is sharp. The strongest peak of energy loss can lie far higher. Over 8 eV ε₁ often grazes zero, so the plasmon can be many eV wide, and another zero could have counted. Its energy hasn't been tested against measurement."], "structure": {"cell": {"a": 4.614, "c": 10.021}, "sites": [["Sr", "1a", 0, 0, 0], ["La", "1d", "1/3", "2/3", 0.5], ["Pd", "2g", 0, 0, 0.3176], ["Pd", "2h", "1/3", "2/3", 0.2015], ["Sn", "2i", "2/3", "1/3", 0.2544]], "relaxed_in": "r²SCAN", "starting_structure": "a calculated one from the Open Quantum Materials Database"}, "values": {"unscreened_plasma_energy_of_free_electrons_eV": 5.29, "least_unscreened_plasma_energy_over_polarisations_eV": 2.97, "polarisation_of_plasmon_and_onset": "across c", "lowest_plasmon_eV": 11.21, "interband_onset_eV": null, "reflectance_percent": {"450 nm": 35, "550 nm": 38, "633 nm": 46, "650 nm": 50}, "permittivity_at_633_nm": {"ε1": -0.79, "ε2": 6.3}, "interband_ε2": {"0.5 eV": 32, "0.75 eV": 24, "1 eV": 10, "1.25 eV": 6.4, "1.5 eV": 7.0, "2 eV": 6.1, "3 eV": 7.5, "5 eV": 5.9}, "plasmonic_quality_−ε1/ε2_at_633_nm": 0.13, "colour_CIELAB": {"L*": 68, "a*": 2, "b*": 3, "C*": 3}, "sunlight_absorbed_by_an_opaque_piece_percent": 42, "daylight_through_a_10_nm_film_percent": 48, "width_of_hyperbolic_range_eV": 0.0, "absorption_of_a_small_sphere_in_water_um2_per_um3": {"400 to 700 nm": 27, "700 to 1350 nm": 8.1}, "mean_interband_ε2_from_800_to_2500_nm": 14}, "ground_state": {"method": "r²SCAN", "program": "dft", "energy_above_hull_meV_per_atom": 26, "magnetic_order": "none"}, "notes_on_the_results": {"notes": ["The free electrons' plasma energy is 5.29 eV (6.1 across c and 3.0 along c). The plasmon is given for light polarised across c, where the crystal conducts best. That polarisation's ε₁ first rises through zero at 2.14 eV, but with an ε₂ of 6.2 that is too damped to count as a plasmon. The lowest zero that is sharp, or has little loss, is the plasmon at 11.21 eV.", "Up to 8 eV, the mean ε₂ of the transitions between bands has a local peak of 8.3 at 2.4 eV. For light polarised across c, the ε₂ of the transitions between bands is already over 1 at 0.3 eV, the lowest energy that is looked at, so no onset is given. A clear window, in which it stays under 1 just above the plasmon, is looked for only where the plasmon lies under 5 eV.", "At 633 nm, by axis, ε is −3.3 + 4.7i across c and 4.2 + 9.4i along c. Depending on the polarisation, it reflects 51% across c and 35% along c, a contrast of 15 points by the unrounded values.", "Between 0.5 and 5 eV, a small sphere of it in water absorbs with its most prominent peak at 1.95 eV, where its cross-section for each volume is 34 μm² per μm³ and ε is −3.5 + 4.7i for the polarisation that absorbs most. By 5 eV that cross-section has risen further, to 63. The sphere's plasmon needs ε₁ near −3.5 and a small ε₂.", "From 2.37 eV to 3.37 eV, ε₁ is negative for one polarisation and positive for another, and that is the widest of several such stretches. But to count as hyperbolic it has to be larger in size than ε₂ in both, and no such range is 0.05 eV wide. Within that stretch it comes nearest at 2.52 eV, where ε is −0.72 + 8.5i across c and 2.5 + 7.4i along c."]}, "run_times": {"this_property": ["r²SCAN single point with independent-particle optics (8 atoms, 500 k-points, 152 bands, k·p interpolation between the k-points): 73 s on 4 vCPUs (AMD EPYC)."]}}